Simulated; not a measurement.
{"series": "The residual resistivity of HfN (rock salt) with vacancies on sites of N", "what_changes": "their number", "about": "These values are gathered from the members' own records, and the series may have further members that aren't given here. A pair of members is compared in the methods that have both. The methods disagree on it if two put it in opposite orders, each by more than any stated margin, and it's otherwise too close to tell if one is within that margin. Signs are counted likewise. A percentage is null where the mean size is within the margin. Agreement between methods doesn't show that they're right.", "quantities": [{"quantity": "the residual resistivity, in µΩ·cm", "methods_and_checks": ["The Kubo–Greenwood formula on plane-wave DFT in VASP, with our own extrapolation from an added scattering rate η to none, in three random supercells of about 200 sites, with their atoms at rest after relaxations by a learned potential and then PBEsol. The cells' scatter leaves a value unsure by several per cent or more, in all the methods alike, so close members' order is unsure. We didn't calculate whether a crystal would hold so much disorder. We compared about 680 of our results with about 3 defects for each 100 sites, in PBEsol, with the dilute limit by another method and program, which they needn't match exactly. In hosts with ample carriers, about 530 defects with no spin gave a median of 0.99 times that limit, with four fifths between 0.78 and 1.22 times, and all between 0.3 and 2.5. Another 70 weak scatterers, whose limit is under 5 µΩ·cm, gave 0.8 to 2.3 times, and 34 that were run with spin 0.2 to 1.9. In semimetals and other hosts with few carriers, 46 gave 0.1 to 3.3 times. That leaves out the cases that we call unresolved and ten whose guests lay in another place, and no larger amount was compared. The functionals share these errors, so their spread is no bound on them. This method narrowly passed its lab check on crystals. r²SCAN (or PBEsol, for three with moments) was off by a factor of 1.32 on average, where our limit for passing is 1.35, against the measured residual resistivities of 21 crystals with 2 to 26% of vacancies or solutes. It gave 0.6 to 1.3 times the measured value, but 3.5 times for one nitride whose perfect crystal is unstable. It put in the right order all ten pairs that differ only in amount, and whose measured values differ by over 20%. None had interstitials or exchanged atoms, and none was of NiAl, TiN, Ru, Mo, Rh or Ir."], "members": [{"member": "2.9 for each 100 of all its sites, which is 6% of its N sites", "r²SCAN": 30.4, "PBEsol": 29.7, "LDA": 29.7}, {"member": "5.8 for each 100 of all its sites, which is 12% of its N sites", "r²SCAN": 70.3, "PBEsol": 67.6, "LDA": 66.8}, {"member": "12.0 for each 100 of all its sites, which is 24% of its N sites", "r²SCAN": 139.0, "PBEsol": 133.0, "LDA": 132.0}], "agreement": {"margin": 2.0, "all methods": {"on_each_member's_sign": {"agree": 3, "disagree": 0}, "on_each_pair's_order": {"agree": 3, "disagree": 0}}, "PBEsol against r²SCAN": {"on_each_member's_sign": {"agree": 3, "disagree": 0}, "on_each_pair's_order": {"agree": 3, "disagree": 0}, "mean_difference": -3.13, "mean_absolute_difference_as_percent_of_the_mean_size": 3.9, "mean_absolute_difference_in_changes_between_members_as_percent_of_their_mean_size": 4.9}, "LDA against r²SCAN": {"on_each_member's_sign": {"agree": 3, "disagree": 0}, "on_each_pair's_order": {"agree": 3, "disagree": 0}, "mean_difference": -3.73, "mean_absolute_difference_as_percent_of_the_mean_size": 4.7, "mean_absolute_difference_in_changes_between_members_as_percent_of_their_mean_size": 5.8}}}]}